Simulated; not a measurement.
{"formula": "Te2O3F3", "space_group": "R-3", "property": "spin–orbit splittings at the band edges", "method": {"name": "r²SCAN with spin–orbit coupling", "program": "dft", "known_error": "In our tests on 11 semiconductors with no atom heavier than tellurium, r²SCAN's split-off energies were typically 5% under the measured ones (in Carrier and Wei, arXiv:cond-mat/0403409), while its gaps are usually too narrow, and its spin splittings have had only one test against measurement (Sakano et al., arXiv:1205.3005)."}, "notes": ["The bands, and so the gap, were made self-consistent with spin–orbit coupling, with no atom moved.", "The crystal has an inversion, which with time reversal keeps every level twofold, so no band's spins are split.", "Coordinates of k are in the reciprocal axes of the conventional cell.", "The remaining notes are on the crystal's structure and ground state.", "The gap in r²SCAN+rVV10 is typically 20 to 30% too narrow, by our tests."], "caution": "The crystal's structure or ground state is in some doubt; see the notes after the results.", "structure": {"cell": {"a": 10.44, "c": 15.174}, "sites": [["Te", "6c", 0, 0, 0.1663], ["Te", "18f", 0.0379, 0.5019, 0.2455], ["O", "18f", 0.0347, 0.1698, 0.1], ["O", "18f", 0.0535, 0.2554, 0.4633], ["F", "18f", 0.0192, 0.1474, 0.7564], ["F", "18f", 0.0455, 0.3233, 0.9339]], "relaxed_in": "r²SCAN+rVV10", "starting_structure": "a calculated one from the Alexandria database"}, "values": {"r²SCAN_gap_without_the_coupling_eV": 2.96, "r²SCAN_gap_with_the_coupling_eV": 2.95, "valence_top_at": "near k = (0.25, 0.42, 0.08)", "conduction_bottom_at": "zone-boundary point k = (0, 0, 1.5)", "valence_spin_splitting_meV": 0, "valence_spin_splitting_coefficient_α_eV_Å": 0, "conduction_spin_splitting_meV": 0, "conduction_spin_splitting_coefficient_α_eV_Å": 0}, "ground_state": {"method": "r²SCAN+rVV10", "program": "dft", "energy_above_hull_meV_per_atom": 75, "magnetic_order": "none"}, "notes_on_the_results": {"notes": ["Without the coupling, neither edge is a threefold level that lies clear of the other bands, so no split-off energy is given.", "The remaining notes are on the crystal's structure and ground state.", "The crystal's relaxation moved far from the starting structure."]}, "run_times": {"this_property": ["r²SCAN single point (32 atoms, 3×3×3 k-mesh): 13 s on 4 vCPUs (Intel Xeon).", "r²SCAN single point (32 atoms, 100 k-points): 11 s on 16 vCPUs (Intel Xeon).", "r²SCAN single point with band energies, 3 runs (32 atoms, 3×3×3 k-mesh): from 9 s (bands at 15 k-points) to 18 s (bands at 26 k-points) on 16 vCPUs (AMD EPYC), summing to 39 s.", "r²SCAN+SOC single point with band energies (32 atoms, 3×3×3 k-mesh, with a search for the band edges over many further k-points): 14 s on 16 vCPUs (AMD EPYC).", "Together these used 18 vCPU-minutes."]}}